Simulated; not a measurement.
{"formula": "Sc4TeS2", "space_group": "Cmcm", "property": "surface energy and work function", "of": {"face": "(0 0 1)", "terminations": ["ScTe, with Sc at 1.67 Å beneath it as cut", "Sc, with S at 0.71 Å, Sc at 1.44 Å and S at 2.18 Å beneath it as cut"]}, "method": {"name": "r²SCAN on a slab", "program": "dft", "known_error": "In our r²SCAN tests, work functions were 0.2 eV too low on average and up to 0.7 (37 faces of 16 crystals), and five elements' mean surface energies within 21% of measurement; compounds' are untested."}, "notes": ["The surface stress is rough: in our test on one face of a metal, it went from 0.8 to 1.9 N/m with the mesh and the thickness.", "The cut breaks 13.1 Sc–Sc (3.35 to 3.40 Å), 13.1 Sc–Te (2.98 to 3.36 Å) and 4.4 Sc–S (2.48 Å) bonds per nm², for the two new faces together.", "The slab's two sides differ, so its energy and stress are their means, and any pair of numbers is in the order of the terminations.", "The slab is bare and stoichiometric. A learned potential (PET-OMat) chose its cut and starting positions, from which r²SCAN relaxed it, with its middle held. A reconstruction may have been missed, and no other thickness was tried.", "The values leave out spin–orbit coupling."], "values": {"mean_surface_energy_J_per_m2": 1.03, "work_function_eV": [2.83, 3.11], "mean_tensile_surface_stress_averaged_over_directions_N_per_m": 0.6, "outer_atoms_move_out_from_slab_middle_A": [{"Sc": -0.12, "Te": -0.14}, {"Sc": -0.16}]}, "structure": {"cell": {"a": 3.746, "b": 12.22, "c": 12.466}, "sites": [["Sc", "4a", 0, 0, 0], ["Sc", "4c", 0, 0.4223, 0.25], ["Sc", "8f", 0, 0.2658, 0.6158], ["Te", "4c", 0, 0.1035, 0.25], ["S", "8f", 0, 0.3656, 0.0588]], "relaxed_in": "r²SCAN", "starting_structure": "a calculated one from the Alexandria database", "slab": {"atoms": 14, "thickness_A": 12.5, "surface_cell": {"a": 3.75, "b": 6.39, "gamma": 73.0}}}, "ground_state": {"method": "r²SCAN", "program": "dft", "energy_above_hull_meV_per_atom": 26, "magnetic_order": "none"}, "notes_on_the_results": {"notes": ["Another cut of this face gives 0.89 J/m²."]}, "run_times": {"this_property": ["The learned potential PET-OMat, first guess at the structure, which DFT may not use (14 atoms): 10 s on 4 vCPUs (Intel Xeon).", "The learned potential PET-OMat, screening and relaxations of candidate slabs, 3 runs (at most 112 atoms): from 41 s (1 face) to 7.0 min (14 faces) on 16 vCPUs, summing to 8.6 min.", "r²SCAN relaxation in a fixed cell (56 atoms, 15 k-points, cell with vacuum, 5 steps): 5 s on one H100 GPU.", "r²SCAN single point, 2 runs: 19 s (14 atoms, 840 k-points) and 69 s (56 atoms, 35 k-points, cell with vacuum) on 16 vCPUs (AMD EPYC).", "r²SCAN single point (28 atoms, 450 k-points): 4.2 min on 4 vCPUs (AMD EPYC).", "r²SCAN relaxation in a fixed cell, 3 runs (cell with vacuum): from 30 s (14 atoms, 60 k-points, 4 steps) to 72 s (84 atoms, 9 k-points, 7 steps) on 16 vCPUs (AMD EPYC), summing to 2.4 min.", "r²SCAN single point, 5 runs: from 32 s (14 atoms, 810 k-points) to 85 s (84 atoms, 25 k-points, cell with vacuum) on 16 vCPUs (AMD EPYC), summing to 4.5 min.", "Together these used 4.8 vCPU-hours and 5 s of an H100.", "These runs were for 4 cuts of its faces together."]}}